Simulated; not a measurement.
{"material": "InP/Hg₀.₁₈₇₅Zn₀.₄₃₇₅Mg₀.₃₇₅S₀.₀₆₂₅Se₀.₅Te₀.₄₃₇₅ on InP(110)", "family": "junctions between semiconductors of different families", "design": {"substrate": "InP", "face": "110", "first": "InP", "second": "Hg0.1875Zn0.4375Mg0.375S0.0625Se0.5Te0.4375"}, "junction": "InP/Hg₀.₁₈₇₅Zn₀.₄₃₇₅Mg₀.₃₇₅S₀.₀₆₂₅Se₀.₅Te₀.₄₃₇₅ on InP(110)", "substrate": "InP", "face": "110", "method": "VASP. Each layer is strained to the substrate's lattice and relaxed in r²SCAN+rVV10. Its band edges are HSE06's, plus the shift that spin–orbit coupling gives the valence edge in r²SCAN. A superlattice of the two, relaxed in r²SCAN, lines them up. An alloy's conduction edge is the centre of its lowest unfolded valley. Its valence edge comes from the centre of its cell's three top levels, split again by the standard three-band formula, with its parents' calculated splitting under this strain and the cell's own strength of spin–orbit coupling.", "check_against_measurements": {"summary": "Against 14 measured junctions between families, the barrier for holes missed by 0.38 eV on average and by up to 0.75. Ten have germanium or its tin alloy as one side, six of them from one laboratory, and all ten steps came out too large in size. Only two join a III–V to a II–VI, and both came out about 0.2 eV too small. The other two, with silicon and copper chloride, came out 0.6 eV too small, and silicon-rich layers were left out of these rules after that was seen. Ten were measured on (001), where the offset depends on the interface's make-up, and all were calculated on (110). Barriers for electrons missed by 0.34 on average, their changes were no better than predicting none, and the gaps weren't scored.", "properties": {"barrier for holes": {"bar": "missed, with values 0.38 eV off on average against a bar of 0.34, though its error in a change is 0.17 where predicting no change has 0.49", "least_change_taken_as_resolved": "0.65 eV"}}, "failed": {"barrier for electrons": "an error in a change of 0.34 eV, against a bar of 0.17 and 0.33 for predicting no change"}}, "limits": "The atoms are at rest and the interfaces abrupt. Each layer is taken as coherent and uniform, whether or not it could be grown so. This method's gaps are mostly too small, by up to about 0.3 eV in cubic III–V compounds, 0.5 in cubic II–VI ones and 0.9 in ZnO, so it can close a narrow gap that is really open. Real interfaces between families mix and dope each other, which is left out. Against the centre of the top levels in cells of 256 atoms, in r²SCAN without spin–orbit coupling, an alloy's valence edge was mostly within 0.04 eV, but up to 0.12 too low in alloys of very unlike anions, whose highest, partly localised level lay up to 0.18 above it. The small cell also mixes the valleys, so the conduction edge can lie 0.3 eV above the cell's lowest level, and is then uncertain by about 0.1.", "definition": "A barrier is the step in energy that a carrier meets in passing from the first layer into the second, as the mean of the superlattice's two interfaces. For electrons it is the second layer's conduction edge less the first's, and for holes the first layer's valence edge less the second's.", "barriers_eV": {"HSE06": {"electrons": 0.35, "holes": 0.089}, "HSE06 with spin–orbit coupling": {"electrons": 0.35, "holes": -0.034}}, "alignment_as_calculated": "of type II, with electrons in the first layer and holes in the second, whose edges lie 1.35 eV apart, though its smaller barrier is near enough to zero for the method's error to change the type", "first_layer": {"material": "InP", "cell": "four atoms", "unstrained_a_by_Vegards_law_A": 5.885, "mean_strain_in_plane_percent": 0.0, "strain_along_growth_axis_percent": -0.0, "mean_tensile_stress_in_plane_GPa": -0.0, "mean_bond_lengths_A": {"In–P": 2.548}, "band_gap_eV": {"HSE06": 1.411, "HSE06 with spin–orbit coupling": 1.384}, "HSE06_valleys_above_conduction_edge_eV": {"Γ": [0.0], "L": [0.81, 0.81, 0.81, 0.81], "X": [0.97, 0.97, 0.97], "Δ": [1.04, 1.04, 1.04]}, "r2SCAN_splitting_of_top_two_valence_bands_eV": 0.0, "structure_before_relaxing": {"cell_A": [[4.161, 0.0, 0.0], [0.0, 5.885, 0.0], [0.0, 0.0, 4.161]], "symbols": ["In", "P", "In", "P"], "positions_A": [[0.0, 0.0, 1.04], [0.0, 1.471, 3.121], [2.081, 2.942, 3.121], [2.081, 4.414, 1.04]]}, "structure_after_relaxing": {"cell_A": [[4.161, 0.0, 0.0], [0.0, 5.885, 0.0], [0.0, 0.0, 4.161]], "symbols": ["In", "P", "In", "P"], "positions_A": [[0.0, 0.0, 1.04], [0.0, 1.471, 3.121], [2.081, 2.942, 3.121], [2.081, 4.414, 1.04]]}}, "second_layer": {"material": "Hg0.1875Zn0.4375Mg0.375S0.0625Se0.5Te0.4375", "cell": "one special quasirandom structure of 32 atoms", "unstrained_a_by_Vegards_law_A": 6.034, "mean_strain_in_plane_percent": -2.47, "strain_along_growth_axis_percent": 2.02, "mean_tensile_stress_in_plane_GPa": -2.2, "mean_bond_lengths_A": {"Hg–S": 2.592, "Hg–Se": 2.66, "Hg–Te": 2.763, "Mg–S": 2.445, "Mg–Se": 2.545, "Mg–Te": 2.737, "Zn–S": 2.357, "Zn–Se": 2.465, "Zn–Te": 2.615}, "band_gap_eV": {"HSE06": 1.851, "HSE06 with spin–orbit coupling": 1.7}, "HSE06_valleys_above_conduction_edge_eV": {"Γ": [0.0], "L": [1.33, 1.38, 0.98, 1.06], "X": [1.36, 1.4, 1.06], "Δ": [1.46, 1.51, 1.18]}, "splitting_of_top_two_valence_bands_from_its_parents_under_this_strain_eV": 0.148, "small_cells_own_highest_level_above_the_valence_edge_eV": 0.14, "structure_before_relaxing": {"cell_A": [[8.323, 0.0, 0.0], [0.0, 11.77, 0.0], [0.0, 0.0, 8.662]], "symbols": ["Zn", "Te", "Mg", "Te", "Zn", "Se", "Zn", "Se", "Zn", "Te", "Zn", "Se", "Mg", "S", "Zn", "Se", "Hg", "Se", "Zn", "Te", "Mg", "Se", "Mg", "Te", "Hg", "Te", "Mg", "Te", "Mg", "Se", "Hg", "Se"], "positions_A": [[0.0, 0.0, 1.083], [0.0, 1.471, 3.248], [2.081, 2.942, 3.248], [2.081, 4.414, 1.083], [0.0, 0.0, 5.414], [0.0, 1.471, 7.58], [2.081, 2.942, 7.58], [2.081, 4.414, 5.414], [0.0, 5.885, 1.083], [0.0, 7.356, 3.248], [2.081, 8.828, 3.248], [2.081, 10.299, 1.083], [0.0, 5.885, 5.414], [0.0, 7.356, 7.58], [2.081, 8.828, 7.58], [2.081, 10.299, 5.414], [4.161, 0.0, 1.083], [4.161, 1.471, 3.248], [6.242, 2.942, 3.248], [6.242, 4.414, 1.083], [4.161, 0.0, 5.414], [4.161, 1.471, 7.58], [6.242, 2.942, 7.58], [6.242, 4.414, 5.414], [4.161, 5.885, 1.083], [4.161, 7.356, 3.248], [6.242, 8.828, 3.248], [6.242, 10.299, 1.083], [4.161, 5.885, 5.414], [4.161, 7.356, 7.58], [6.242, 8.828, 7.58], [6.242, 10.299, 5.414]]}, "structure_after_relaxing": {"cell_A": [[8.323, 0.0, 0.0], [0.0, 11.77, 0.0], [0.0, 0.0, 8.706]], "symbols": ["Zn", "Te", "Mg", "Te", "Zn", "Se", "Zn", "Se", "Zn", "Te", "Zn", "Se", "Mg", "S", "Zn", "Se", "Hg", "Se", "Zn", "Te", "Mg", "Se", "Mg", "Te", "Hg", "Te", "Mg", "Te", "Mg", "Se", "Hg", "Se"], "positions_A": [[0.157, 0.051, 0.953], [0.045, 1.321, 3.276], [2.194, 3.007, 3.376], [1.984, 4.293, 0.949], [0.073, -0.07, 5.529], [0.142, 1.326, 7.559], [2.061, 2.853, 7.485], [2.036, 4.324, 5.542], [0.033, 6.004, 0.894], [0.07, 7.284, 3.203], [1.981, 9.025, 3.258], [1.955, 10.191, 1.042], [0.115, 5.967, 5.654], [0.125, 7.348, 7.672], [1.946, 8.854, 7.632], [1.994, 10.203, 5.486], [3.994, 0.109, 1.072], [4.222, 1.497, 3.346], [6.265, 2.872, 3.253], [6.349, 4.327, 1.061], [4.085, -0.038, 5.427], [4.047, 1.462, 7.489], [6.286, 2.663, 7.574], [6.243, 4.35, 5.42], [4.152, 6.008, 1.095], [4.1, 7.546, 3.386], [6.353, 9.049, 3.412], [6.329, 10.392, 1.05], [4.003, 5.898, 5.592], [3.963, 7.469, 7.569], [6.268, 8.745, 7.549], [6.303, 10.45, 5.495]]}}, "superlattice_before_relaxing": {"cell_A": [[8.323, 0.0, 0.0], [0.0, 11.77, 0.0], [0.0, 0.0, 34.057]], "symbols": ["In", "P", "In", "P", "In", "P", "In", "P", "In", "P", "In", "P", "In", "P", "In", "P", "In", "P", "In", "P", "In", "P", "In", "P", "In", "P", "In", "P", "In", "P", "In", "P", "In", "P", "In", "P", "In", "P", "In", "P", "In", "P", "In", "P", "In", "P", "In", "P", "In", "P", "In", "P", "In", "P", "In", "P", "In", "P", "In", "P", "In", "P", "In", "P", "Zn", "Te", "Mg", "Te", "Zn", "Se", "Zn", "Se", "Zn", "Te", "Zn", "Se", "Mg", "S", "Zn", "Se", "Hg", "Se", "Zn", "Te", "Mg", "Se", "Mg", "Te", "Hg", "Te", "Mg", "Te", "Mg", "Se", "Hg", "Se", "Zn", "Te", "Mg", "Te", "Zn", "Se", "Zn", "Se", "Zn", "Te", "Zn", "Se", "Mg", "S", "Zn", "Se", "Hg", "Se", "Zn", "Te", "Mg", "Se", "Mg", "Te", "Hg", "Te", "Mg", "Te", "Mg", "Se", "Hg", "Se"], "positions_A": [[0.0, 0.0, 1.04], [0.0, 1.471, 3.121], [2.081, 2.942, 3.121], [2.081, 4.414, 1.04], [0.0, 0.0, 5.202], [0.0, 1.471, 7.282], [2.081, 2.942, 7.282], [2.081, 4.414, 5.202], [0.0, 0.0, 9.363], [0.0, 1.471, 11.444], [2.081, 2.942, 11.444], [2.081, 4.414, 9.363], [0.0, 0.0, 13.524], [0.0, 1.471, 15.605], [2.081, 2.942, 15.605], [2.081, 4.414, 13.524], [0.0, 5.885, 1.04], [0.0, 7.356, 3.121], [2.081, 8.828, 3.121], [2.081, 10.299, 1.04], [0.0, 5.885, 5.202], [0.0, 7.356, 7.282], [2.081, 8.828, 7.282], [2.081, 10.299, 5.202], [0.0, 5.885, 9.363], [0.0, 7.356, 11.444], [2.081, 8.828, 11.444], [2.081, 10.299, 9.363], [0.0, 5.885, 13.524], [0.0, 7.356, 15.605], [2.081, 8.828, 15.605], [2.081, 10.299, 13.524], [4.161, 0.0, 1.04], [4.161, 1.471, 3.121], [6.242, 2.942, 3.121], [6.242, 4.414, 1.04], [4.161, 0.0, 5.202], [4.161, 1.471, 7.282], [6.242, 2.942, 7.282], [6.242, 4.414, 5.202], [4.161, 0.0, 9.363], [4.161, 1.471, 11.444], [6.242, 2.942, 11.444], [6.242, 4.414, 9.363], [4.161, 0.0, 13.524], [4.161, 1.471, 15.605], [6.242, 2.942, 15.605], [6.242, 4.414, 13.524], [4.161, 5.885, 1.04], [4.161, 7.356, 3.121], [6.242, 8.828, 3.121], [6.242, 10.299, 1.04], [4.161, 5.885, 5.202], [4.161, 7.356, 7.282], [6.242, 8.828, 7.282], [6.242, 10.299, 5.202], [4.161, 5.885, 9.363], [4.161, 7.356, 11.444], [6.242, 8.828, 11.444], [6.242, 10.299, 9.363], [4.161, 5.885, 13.524], [4.161, 7.356, 15.605], [6.242, 8.828, 15.605], [6.242, 10.299, 13.524], [0.157, 0.051, 17.598], [0.045, 1.321, 19.921], [2.194, 3.007, 20.021], [1.984, 4.293, 17.594], [0.073, 11.7, 22.174], [0.142, 1.326, 24.204], [2.061, 2.853, 24.13], [2.036, 4.324, 22.187], [0.033, 6.004, 17.539], [0.07, 7.284, 19.848], [1.981, 9.025, 19.903], [1.955, 10.191, 17.687], [0.115, 5.967, 22.299], [0.125, 7.348, 24.318], [1.946, 8.854, 24.277], [1.994, 10.203, 22.132], [3.994, 0.109, 17.717], [4.222, 1.497, 19.991], [6.265, 2.872, 19.898], [6.349, 4.327, 17.707], [4.085, 11.732, 22.072], [4.047, 1.462, 24.134], [6.286, 2.663, 24.219], [6.243, 4.35, 22.065], [4.152, 6.008, 17.741], [4.1, 7.546, 20.031], [6.353, 9.049, 20.058], [6.329, 10.392, 17.696], [4.003, 5.898, 22.237], [3.963, 7.469, 24.214], [6.268, 8.745, 24.194], [6.303, 10.45, 22.14], [0.157, 0.051, 26.304], [0.045, 1.321, 28.627], [2.194, 3.007, 28.727], [1.984, 4.293, 26.3], [0.073, 11.7, 30.88], [0.142, 1.326, 32.91], [2.061, 2.853, 32.836], [2.036, 4.324, 30.893], [0.033, 6.004, 26.245], [0.07, 7.284, 28.554], [1.981, 9.025, 28.609], [1.955, 10.191, 26.393], [0.115, 5.967, 31.005], [0.125, 7.348, 33.024], [1.946, 8.854, 32.983], [1.994, 10.203, 30.838], [3.994, 0.109, 26.423], [4.222, 1.497, 28.697], [6.265, 2.872, 28.604], [6.349, 4.327, 26.413], [4.085, 11.732, 30.778], [4.047, 1.462, 32.84], [6.286, 2.663, 32.925], [6.243, 4.35, 30.771], [4.152, 6.008, 26.447], [4.1, 7.546, 28.737], [6.353, 9.049, 28.764], [6.329, 10.392, 26.402], [4.003, 5.898, 30.943], [3.963, 7.469, 32.92], [6.268, 8.745, 32.9], [6.303, 10.45, 30.846]]}, "superlattice_after_relaxing": {"cell_A": [[8.323, 0.0, 0.0], [0.0, 11.77, 0.0], [0.0, 0.0, 34.057]], "symbols": ["In", "P", "In", "P", "In", "P", "In", "P", "In", "P", "In", "P", "In", "P", "In", "P", "In", "P", "In", "P", "In", "P", "In", "P", "In", "P", "In", "P", "In", "P", "In", "P", "In", "P", "In", "P", "In", "P", "In", "P", "In", "P", "In", "P", "In", "P", "In", "P", "In", "P", "In", "P", "In", "P", "In", "P", "In", "P", "In", "P", "In", "P", "In", "P", "Zn", "Te", "Mg", "Te", "Zn", "Se", "Zn", "Se", "Zn", "Te", "Zn", "Se", "Mg", "S", "Zn", "Se", "Hg", "Se", "Zn", "Te", "Mg", "Se", "Mg", "Te", "Hg", "Te", "Mg", "Te", "Mg", "Se", "Hg", "Se", "Zn", "Te", "Mg", "Te", "Zn", "Se", "Zn", "Se", "Zn", "Te", "Zn", "Se", "Mg", "S", "Zn", "Se", "Hg", "Se", "Zn", "Te", "Mg", "Se", "Mg", "Te", "Hg", "Te", "Mg", "Te", "Mg", "Se", "Hg", "Se"], "positions_A": [[0.059, -0.048, 1.068], [0.002, 1.502, 3.073], [2.077, 2.972, 3.047], [2.069, 4.349, 0.909], [-0.002, 0.007, 5.146], [0.001, 1.472, 7.229], [2.077, 2.948, 7.209], [2.08, 4.427, 5.136], [0.002, 0.007, 9.321], [-0.002, 1.486, 11.396], [2.081, 2.948, 11.36], [2.081, 4.422, 9.285], [0.007, 0.02, 13.486], [0.036, 1.384, 15.625], [2.038, 2.904, 15.414], [2.064, 4.447, 13.418], [0.016, 5.841, 0.999], [0.001, 7.354, 3.045], [2.078, 8.826, 3.027], [2.062, 10.2, 0.878], [-0.006, 5.889, 5.141], [-0.001, 7.363, 7.224], [2.077, 8.842, 7.218], [2.08, 10.302, 5.117], [-0.001, 5.891, 9.314], [-0.005, 7.362, 11.399], [2.082, 8.823, 11.407], [2.08, 10.299, 9.317], [-0.002, 5.92, 13.509], [-0.007, 7.292, 15.659], [2.022, 8.816, 15.583], [2.061, 10.295, 13.499], [4.092, -0.074, 1.06], [4.155, 1.496, 3.057], [6.242, 2.988, 3.024], [6.253, 4.403, 0.909], [4.16, 0.012, 5.139], [4.157, 1.477, 7.22], [6.243, 2.944, 7.225], [6.239, 4.413, 5.142], [4.156, 0.01, 9.307], [4.159, 1.472, 11.391], [6.238, 2.956, 11.395], [6.24, 4.419, 9.305], [4.152, -0.026, 13.468], [4.145, 1.531, 15.466], [6.298, 2.855, 15.49], [6.255, 4.426, 13.485], [4.147, 5.802, 1.043], [4.155, 7.35, 3.062], [6.239, 8.815, 3.096], [6.247, 10.363, 1.087], [4.162, 5.893, 5.154], [4.16, 7.37, 7.225], [6.243, 8.836, 7.232], [6.239, 10.305, 5.158], [4.16, 5.893, 9.302], [4.165, 7.353, 11.385], [6.24, 8.832, 11.363], [6.24, 10.314, 9.298], [4.159, 5.883, 13.478], [4.145, 7.448, 15.476], [6.28, 8.774, 15.428], [6.258, 10.318, 13.423], [0.12, 0.085, 17.575], [0.022, 1.292, 19.963], [2.188, 2.949, 20.121], [2.029, 4.404, 17.782], [0.061, 11.697, 22.226], [0.12, 1.321, 24.262], [2.053, 2.836, 24.212], [2.041, 4.297, 22.262], [-0.025, 6.01, 17.617], [0.057, 7.3, 19.937], [1.994, 9.017, 19.998], [2.005, 10.287, 17.834], [0.12, 5.936, 22.347], [0.126, 7.322, 24.363], [1.946, 8.829, 24.326], [1.981, 10.194, 22.213], [4.051, 0.29, 17.577], [4.188, 1.408, 20.047], [6.208, 2.781, 20.009], [6.284, 4.34, 17.87], [4.074, 11.69, 22.149], [4.038, 1.439, 24.196], [6.26, 2.65, 24.279], [6.247, 4.324, 22.124], [4.191, 6.213, 17.591], [4.088, 7.496, 20.074], [6.314, 9.027, 20.111], [6.304, 10.359, 17.724], [4.011, 5.862, 22.287], [3.968, 7.446, 24.256], [6.272, 8.733, 24.248], [6.296, 10.432, 22.192], [0.156, 0.038, 26.353], [0.051, 1.321, 28.667], [2.192, 3.011, 28.824], [1.984, 4.278, 26.386], [0.073, 11.702, 30.907], [0.1, 1.419, 32.908], [2.071, 2.951, 33.093], [2.075, 4.291, 31.014], [0.038, 5.994, 26.295], [0.082, 7.286, 28.595], [1.991, 9.033, 28.64], [1.962, 10.185, 26.431], [0.146, 5.93, 31.001], [0.13, 7.369, 32.976], [1.995, 8.852, 33.004], [2.019, 10.217, 30.859], [4.022, 0.08, 26.483], [4.215, 1.495, 28.756], [6.261, 2.856, 28.639], [6.351, 4.319, 26.459], [4.106, 11.746, 30.834], [4.061, 1.453, 32.952], [6.247, 2.8, 33.042], [6.261, 4.338, 30.792], [4.152, 5.997, 26.494], [4.1, 7.54, 28.79], [6.358, 9.03, 28.863], [6.344, 10.354, 26.484], [4.031, 5.877, 30.971], [4.038, 7.41, 32.988], [6.308, 8.91, 33.169], [6.306, 10.436, 30.941]]}, "run_times": ["r²SCAN+rVV10 relaxation of a strained layer in VASP, 2 runs (4 to 32 atoms): 53 to 3,527 s each on 16 vCPUs (AMD EPYC, Intel Xeon).", "r²SCAN and HSE06 levels of a strained layer in VASP, 2 runs (4 to 32 atoms): 90 to 2,067 s each on 16 vCPUs (AMD EPYC, Intel Xeon).", "r²SCAN levels of a strained layer, without and with spin–orbit coupling, in VASP, 2 runs (4 to 32 atoms): 52 to 1,653 s each on 16 vCPUs (AMD EPYC, Intel Xeon).", "r²SCAN relaxation of the superlattice in VASP, 3 runs (128 atoms): 4,371 to 6,490 s each on 60 vCPUs (AMD EPYC)."]}